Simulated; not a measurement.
{"material": "amorphous SiO₂/largely crystalline HfO₂ with an oxide layer of 50% Gd and 50% Ge", "family": "dipole layers between amorphous silica and largely crystalline hafnia", "design": {"dopant": "Ge", "codopant": "Gd", "share": 50}, "added_cations_1e14_per_cm2": {"Gd": 3.63, "Ge": 3.63}, "method": "Learned potentials made this structure. NEP89 quenched the two films, and PET-MAD relaxed them, and then, with every mass set to 25 u, melted the middle of the stack at 5000 K, held it at 3200 K for 4.5 ps, cooled it to 1400 K in 9 ps and then to 100 K, and relaxed it. r²SCAN in VASP at 420 eV (PAW, Γ point, dipole correction) then relaxed it for up to 12 steps, towards 0.12 eV/Å. Atoms tagged 0 stayed where the potentials put them, and those tagged 2 moved as one body. A threshold shift is the vacuum step of a blank, which is the same stack with a layer of HfO₂, less this stack's. The learned potential is poor for open 4f shells, so it melted Y in place of Gd, and only the DFT relaxation tells the two apart. There Gd is trivalent, with its 4f electrons held in the core, so their levels are left out of the gap. Our DFT code has no PAW file of Eu, Gd or Yb with 4f in the core, so VASP calculated these cells. The undoped ones are our DFT code's.", "check_against_measurements": "This method missed its check: for six elements, differences between mean shifts were 0.32 V off, where 0.25 was allowed and predicting no change gives 0.44. That supports a large change's direction, and not its size. The other quantities are unchecked. Measured with Gd alone, in other stacks: about −0.35 V from a cap of unknown dose, though +0.11 V without the gate's silicon overlayer (Caraveo-Frescas et al., Applied Physics Letters, 2012). No measured shift was compared for Ge.", "limits": "There is no silicon channel, gate metal or fixed charge, and the layer was put at the interface by hand. The potentials have no explicit long-range electrostatics. PET-MAD's energies favour large dipoles more than r²SCAN's do, so it probably exaggerates differences between layers. The slab's free faces can set its gap. The melt's height is fixed by an assumed volume for each oxide, which the added thickness mostly repeats.", "note": "This is one small glass. Its step scatters from glass to glass by 0.6 to 1.2 V, depending on the layer, so only the mean of many is a prediction. A state's shares are of its weight inside VASP's PAW spheres, and another division would give other shares.", "zero_of_the_shifts": "The blank only adds HfO₂ to HfO₂, which should shift nothing, yet its vacuum step lies 0.26 ± 0.05 V from that of the stack with no layer, for an unknown cause. So the zero of these shifts is unsure by about that much, and those from the blank were mostly more negative than the measured ones.", "threshold_shift_of_all_cells_V": {"mean": -0.28, "standard_error": 0.069, "cells": 125, "mean_from_the_stack_with_no_layer": -0.024}, "r2SCAN": {"vacuum_step_hafnia_less_silica_eV": -1.238, "slab_gap_eV": 3.331, "highest_filled_state_shares": {"O": 0.9, "Si": 0.0, "Hf": 0.05, "Ge": 0.0, "Gd": 0.05}, "lowest_empty_state_shares": {"O": 0.13, "Si": 0.0, "Hf": 0.87, "Ge": 0.0, "Gd": 0.0}, "threshold_shift_V": -0.437, "largest_force_left_eV_per_angstrom": 0.085, "dopants": {"Gd": {"effective_coordination_number": 4.49, "oxygen_bond_angstrom": 2.265, "share_of_its_oxygens_on_Si": 0.29, "share_of_its_oxygens_on_Hf": 0.53}, "Ge": {"effective_coordination_number": 4.14, "oxygen_bond_angstrom": 1.78, "share_of_its_oxygens_on_Si": 0.12, "share_of_its_oxygens_on_Hf": 0.69}}, "Si_O_Si_bridges": 44, "oxygens_on_one_Si": 8, "O_O_bonds": 0}, "structure_from_the_learned_potentials": {"cell_angstrom": [10.5, 10.5, 29.0], "elements": "O O O Si O O O Si Si Si O O O O Si O O O O O O O O O O Si Si O O O Si Si O Si O O Si O O O Si Si Si O Si O O Si O O O O O O O O Si O Si O O Si Si O Si O Si Si O Si O O O Hf O O Hf O O Hf O O O Hf O O Hf Hf Hf O O Hf Hf O O O Hf Hf O O O O O O O Hf O Hf Hf Hf O O O O O O O Hf O O Hf O O Hf O Hf O O O Hf Hf O Hf O O O O O O O O Hf Hf O O Ge O O O Gd Ge Ge O Ge O O O Gd O O Gd O O O Gd O", "tags": "1001110110101101100000101001101011100010000010100111001000101100001101112212211111121222211122112122221221111212122211112211211111112121122221211111111111111111111111", "positions_angstrom": [[7.874, 3.478, 11.741], [8.244, 7.063, 5.028], [1.873, 1.411, 6.847], [2.133, 3.67, 11.269], [9.986, 7.632, 13.31], [2.525, 6.413, 10.004], [1.326, 9.439, 7.116], [6.907, 6.441, 10.53], [10.201, 2.871, 9.456], [7.905, 9.722, 8.323], [9.384, 1.849, 13.256], [9.821, 8.393, 6.306], [8.596, 9.351, 11.865], [2.262, 2.298, 12.108], [4.308, 3.884, 6.236], [1.402, 10.257, 11.973], [5.831, 3.078, 9.986], [9.495, 9.501, 8.653], [7.973, 9.884, 5.112], [5.726, 4.216, 5.513], [7.394, 2.097, 5.38], [3.8, 10.243, 7.341], [3.388, 2.754, 15.251], [7.485, 3.846, 7.429], [7.319, 5.901, 9.074], [7.238, 3.66, 5.816], [0.405, 1.994, 6.596], [1.141, 3.369, 10.006], [6.119, 5.232, 11.357], [1.698, 5.361, 7.583], [4.414, 9.313, 12.68], [2.68, 9.256, 7.964], [3.576, 4.046, 10.449], [1.815, 9.01, 11.016], [9.61, 1.874, 10.593], [7.784, 0.582, 7.442], [1.443, 4.853, 6.052], [3.001, 4.612, 5.542], [5.388, 3.19, 12.754], [8.394, 4.509, 5.038], [8.338, 4.94, 8.287], [3.43, 1.327, 7.237], [1.965, 6.646, 8.522], [0.536, 7.417, 8.579], [7.201, 9.987, 11.294], [4.382, 4.26, 7.84], [9.308, 4.211, 9.332], [0.031, 8.687, 7.709], [7.431, 8.528, 7.285], [2.306, 9.532, 9.559], [5.824, 9.476, 11.923], [7.354, 1.036, 11.681], [0.649, 3.451, 5.959], [0.347, 5.81, 5.249], [7.092, 9.761, 9.691], [4.195, 2.248, 6.149], [9.213, 5.822, 5.564], [9.158, 5.789, 7.191], [6.264, 3.591, 11.513], [9.852, 1.128, 5.716], [3.244, 8.377, 11.788], [2.258, 0.881, 12.868], [8.248, 0.815, 5.888], [3.086, 7.684, 7.903], [8.273, 8.459, 5.869], [10.147, 2.132, 7.992], [9.461, 7.963, 11.822], [4.427, 3.316, 9.2], [3.798, 1.894, 8.709], [8.605, 2.046, 11.855], [0.423, 8.143, 11.042], [5.537, 7.307, 10.485], [9.092, 1.047, 21.696], [5.169, 9.883, 22.397], [6.592, 6.331, 15.063], [3.895, 2.741, 23.595], [5.368, 6.204, 22.085], [3.443, 9.353, 18.46], [9.452, 7.897, 21.271], [2.161, 4.242, 19.744], [3.742, 4.29, 18.646], [0.778, 4.064, 18.356], [0.747, 9.379, 16.788], [2.788, 7.766, 23.341], [9.101, 9.799, 19.608], [1.0, 4.417, 21.902], [5.262, 2.671, 22.054], [7.722, 1.004, 23.233], [0.331, 6.413, 21.884], [9.924, 1.46, 18.14], [5.014, 0.449, 19.466], [7.087, 0.285, 19.775], [2.548, 4.42, 23.204], [3.349, 9.721, 23.79], [8.896, 3.853, 21.389], [7.207, 6.577, 21.067], [10.43, 2.615, 22.161], [2.585, 8.488, 16.605], [5.968, 8.152, 22.886], [6.817, 5.991, 23.582], [3.755, 4.324, 21.559], [6.283, 4.389, 21.678], [6.983, 2.606, 19.442], [8.682, 9.525, 23.195], [1.094, 8.361, 22.432], [8.051, 7.798, 19.53], [4.586, 6.631, 19.745], [2.832, 0.671, 19.645], [7.813, 4.686, 19.72], [7.943, 7.625, 22.756], [5.151, 1.406, 16.925], [9.091, 2.674, 23.714], [6.815, 6.0, 18.471], [1.417, 2.75, 23.767], [1.519, 6.175, 23.646], [1.072, 0.758, 22.226], [7.37, 0.455, 17.687], [9.456, 10.061, 17.54], [3.552, 10.231, 16.045], [7.074, 9.236, 21.096], [10.18, 9.854, 21.633], [3.822, 7.794, 21.683], [2.701, 6.938, 17.902], [4.722, 5.787, 17.824], [6.106, 0.061, 23.972], [4.041, 6.222, 11.35], [1.646, 9.641, 20.191], [2.511, 1.514, 17.877], [6.491, 8.901, 18.76], [2.929, 7.764, 19.735], [5.258, 9.871, 17.553], [9.232, 5.996, 19.545], [7.854, 4.317, 23.08], [10.337, 2.844, 15.781], [6.386, 0.942, 21.668], [1.691, 6.274, 20.359], [8.746, 8.097, 17.544], [6.616, 2.756, 23.563], [9.247, 6.05, 23.092], [3.772, 0.944, 21.719], [3.973, 6.032, 23.604], [6.795, 2.544, 17.372], [2.648, 1.14, 23.365], [3.968, 5.84, 15.774], [1.528, 0.75, 14.271], [9.087, 1.883, 14.999], [8.544, 3.931, 17.768], [10.033, 5.726, 15.502], [1.941, 4.926, 12.249], [4.98, 4.09, 14.706], [10.15, 3.074, 17.535], [5.002, 7.061, 14.899], [8.324, 6.936, 11.203], [3.413, 1.481, 16.378], [1.869, 7.905, 14.826], [4.743, 8.611, 14.071], [5.778, 4.172, 16.856], [0.333, 9.493, 14.491], [4.393, 6.125, 13.294], [9.218, 0.18, 15.508], [8.26, 6.106, 16.539], [4.878, 8.014, 16.597], [1.835, 2.365, 20.404], [7.541, 2.519, 15.448], [0.972, 6.048, 14.123], [3.771, 0.274, 12.842]]}, "structure_after_r2SCAN": {"cell_angstrom": [10.5, 10.5, 29.0], "elements": "O O O Si O O O Si Si Si O O O O Si O O O O O O O O O O Si Si O O O Si Si O Si O O Si O O O Si Si Si O Si O O Si O O O O O O O O Si O Si O O Si Si O Si O Si Si O Si O O O Hf O O Hf O O Hf O O O Hf O O Hf Hf Hf O O Hf Hf O O O Hf Hf O O O O O O O Hf O Hf Hf Hf O O O O O O O Hf O O Hf O O Hf O Hf O O O Hf Hf O Hf O O O O O O O O Hf Hf O O Ge O O O Gd Ge Ge O Ge O O O Gd O O Gd O O O Gd O", "tags": "1001110110101101100000101001101011100010000010100111001000101100001101112212211111121222211122112122221221111212122211112211211111112121122221211111111111111111111111", "positions_angstrom": [[7.828, 3.492, 11.715], [8.244, 7.063, 5.028], [1.873, 1.411, 6.847], [2.112, 3.668, 11.217], [9.833, 7.542, 13.232], [2.454, 6.4, 10.01], [1.326, 9.439, 7.116], [6.805, 6.465, 10.437], [10.197, 2.882, 9.437], [7.905, 9.722, 8.323], [9.222, 1.755, 13.193], [9.821, 8.393, 6.306], [8.521, 9.368, 11.893], [2.18, 2.272, 12.007], [4.308, 3.884, 6.236], [1.298, 10.262, 11.975], [5.851, 3.113, 9.923], [9.495, 9.501, 8.653], [7.973, 9.884, 5.112], [5.726, 4.216, 5.513], [7.394, 2.097, 5.38], [3.8, 10.243, 7.341], [3.075, 2.796, 14.92], [7.485, 3.846, 7.429], [7.259, 5.878, 9.016], [7.238, 3.66, 5.816], [0.405, 1.994, 6.596], [1.145, 3.385, 9.935], [6.072, 5.264, 11.323], [1.698, 5.361, 7.583], [4.321, 9.336, 12.622], [2.68, 9.256, 7.964], [3.563, 4.044, 10.412], [1.736, 9.026, 11.002], [9.593, 1.89, 10.567], [7.784, 0.582, 7.442], [1.443, 4.853, 6.052], [3.001, 4.612, 5.542], [5.289, 3.19, 12.636], [8.394, 4.509, 5.038], [8.338, 4.94, 8.287], [3.43, 1.327, 7.237], [1.965, 6.646, 8.522], [0.536, 7.417, 8.579], [7.127, 9.983, 11.265], [4.382, 4.26, 7.84], [9.303, 4.226, 9.338], [0.031, 8.687, 7.709], [7.431, 8.528, 7.285], [2.259, 9.545, 9.549], [5.73, 9.498, 11.853], [7.266, 1.054, 11.542], [0.649, 3.451, 5.959], [0.347, 5.81, 5.249], [7.072, 9.704, 9.672], [4.195, 2.248, 6.149], [9.213, 5.822, 5.564], [9.158, 5.789, 7.191], [6.223, 3.622, 11.458], [9.852, 1.128, 5.716], [3.164, 8.401, 11.743], [2.169, 0.905, 12.841], [8.248, 0.815, 5.888], [3.086, 7.684, 7.903], [8.273, 8.459, 5.869], [10.147, 2.132, 7.992], [9.366, 7.948, 11.76], [4.426, 3.314, 9.184], [3.798, 1.894, 8.709], [8.523, 2.04, 11.767], [0.333, 8.179, 11.005], [5.421, 7.298, 10.38], [8.458, 1.102, 21.428], [4.535, 9.939, 22.129], [6.235, 6.3, 15.064], [3.261, 2.796, 23.327], [4.734, 6.259, 21.816], [2.987, 9.38, 18.263], [8.831, 7.971, 21.03], [1.667, 4.33, 19.548], [3.225, 4.354, 18.432], [0.298, 4.177, 18.15], [0.31, 9.418, 16.57], [2.154, 7.822, 23.073], [8.577, 9.89, 19.412], [0.366, 4.472, 21.634], [4.628, 2.726, 21.786], [7.088, 1.059, 22.965], [-0.303, 6.468, 21.616], [9.5, 1.484, 17.97], [4.499, 0.554, 19.18], [6.597, 0.349, 19.575], [1.914, 4.475, 22.936], [2.715, 9.777, 23.522], [8.271, 3.882, 21.148], [6.603, 6.63, 20.837], [9.796, 2.67, 21.893], [2.152, 8.55, 16.444], [5.334, 8.208, 22.618], [6.183, 6.047, 23.314], [3.12, 4.379, 21.291], [5.649, 4.445, 21.41], [6.494, 2.632, 19.23], [8.048, 9.58, 22.927], [0.46, 8.417, 22.164], [7.467, 7.835, 19.328], [4.047, 6.672, 19.549], [2.294, 0.737, 19.334], [7.275, 4.722, 19.49], [7.309, 7.681, 22.488], [4.711, 1.46, 16.632], [8.457, 2.729, 23.446], [6.348, 6.105, 18.289], [0.783, 2.805, 23.499], [0.885, 6.23, 23.378], [0.438, 0.813, 21.958], [6.926, 0.513, 17.493], [9.025, 10.09, 17.369], [3.223, 10.198, 15.827], [6.51, 9.288, 20.858], [9.546, 9.909, 21.365], [3.188, 7.849, 21.415], [2.18, 6.973, 17.686], [4.254, 5.834, 17.655], [5.472, 0.116, 23.704], [3.973, 6.197, 11.295], [1.113, 9.699, 19.879], [2.042, 1.498, 17.514], [6.024, 8.991, 18.52], [2.356, 7.816, 19.499], [4.782, 9.959, 17.346], [8.72, 6.01, 19.434], [7.22, 4.373, 22.812], [9.904, 2.902, 15.631], [5.751, 0.998, 21.4], [1.13, 6.344, 20.155], [8.341, 8.145, 17.419], [5.982, 2.812, 23.295], [8.613, 6.105, 22.824], [3.138, 1.0, 21.451], [3.339, 6.087, 23.336], [6.336, 2.547, 17.186], [2.014, 1.195, 23.097], [3.513, 5.839, 15.582], [1.403, 0.812, 14.242], [8.675, 1.904, 14.874], [8.089, 3.945, 17.61], [9.858, 5.785, 15.463], [1.934, 4.91, 12.207], [4.76, 4.115, 14.574], [9.717, 3.109, 17.385], [4.672, 7.082, 14.844], [8.213, 7.004, 11.076], [2.954, 1.475, 16.01], [1.623, 8.037, 14.614], [4.676, 8.64, 14.001], [5.335, 4.195, 16.795], [0.004, 9.591, 14.262], [4.24, 6.177, 13.205], [8.8, 0.199, 15.363], [8.01, 6.132, 16.425], [4.413, 7.98, 16.502], [1.34, 2.42, 20.082], [7.118, 2.577, 15.252], [0.938, 5.998, 14.182], [3.677, 0.297, 12.801]]}, "run_times": ["melt and quench of 2 cells with the learned potential PET-MAD, 64 runs (166 atoms): 2,104 to 4,694 s each on 4 vCPUs (AMD EPYC, Intel Xeon).", "r²SCAN relaxation in VASP, 128 runs (166 atoms): 551 to 18,823 s each on 16 vCPUs (AMD EPYC, Intel Xeon).", "HSE06 single point in VASP, 4 runs (166 atoms): 1,430 to 2,333 s each on 16 vCPUs (AMD EPYC, Intel Xeon)."]}